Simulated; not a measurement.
{"formula": "C4H4Cl4O3", "space_group": "P2_1/c", "property": "spin–orbit splittings at the band edges", "method": {"name": "r²SCAN with spin–orbit coupling", "program": "dft", "known_error": "In our tests on 11 semiconductors with no atom heavier than tellurium, r²SCAN's split-off energies were typically 5% under the measured ones (in Carrier and Wei, arXiv:cond-mat/0403409), while its gaps are usually too narrow, and its spin splittings have had only one test against measurement (Sakano et al., arXiv:1205.3005)."}, "notes": ["The bands, and so the gap, were made self-consistent with spin–orbit coupling, with no atom moved.", "The crystal has an inversion, which with time reversal keeps every level twofold, so no band's spins are split.", "Coordinates of k are in the reciprocal axes of the conventional cell.", "The remaining notes are on the crystal's structure and ground state.", "In a crystal of molecules, the gap in r²SCAN+rVV10 was typically 35 to 45% narrower than by G₀W₀ in our tests."], "values": {"r²SCAN_gap_without_the_coupling_eV": 4.89, "r²SCAN_gap_with_the_coupling_eV": 4.89, "valence_top_at": "zone-boundary point k = (0.5, 0, 0)", "conduction_bottom_at": "zone-boundary point k = (0.5, 0, 0)", "valence_spin_splitting_meV": 0, "valence_spin_splitting_coefficient_α_eV_Å": 0, "conduction_spin_splitting_meV": 0, "conduction_spin_splitting_coefficient_α_eV_Å": 0}, "structure": {"cell": {"a": 10.527, "b": 8.865, "c": 9.872, "beta": 117.47}, "sites": [["C", "4e", 0.1643, 0.172, 0.3382], ["C", "4e", 0.1886, 0.1603, 0.8638], ["C", "4e", 0.2873, 0.5255, 0.8177], ["C", "4e", 0.3259, 0.6827, 0.8841], ["H", "4e", 0.0899, 0.101, 0.7908], ["H", "4e", 0.2209, 0.1362, 0.9833], ["H", "4e", 0.3102, 0.7384, 0.2931], ["H", "4e", 0.4369, 0.6842, 0.9718], ["O", "4e", 0.114, 0.1351, 0.1854], ["O", "4e", 0.1519, 0.5238, 0.6941], ["O", "4e", 0.2867, 0.0842, 0.4177], ["Cl", "4e", 0.0327, 0.1236, 0.4032], ["Cl", "4e", 0.2161, 0.7391, 0.968], ["Cl", "4e", 0.3261, 0.0966, 0.8208], ["Cl", "4e", 0.4228, 0.0258, 0.2565]], "relaxed_in": "r²SCAN+rVV10", "starting_structure": "a measured one from the Crystallography Open Database"}, "ground_state": {"method": "r²SCAN+rVV10", "program": "dft", "energy_above_hull_meV_per_atom": 366, "magnetic_order": "none"}, "notes_on_the_results": {"notes": ["Without the coupling, neither edge is a threefold level that lies clear of the other bands, so no split-off energy is given.", "The remaining notes are on the crystal's structure and ground state.", "Its volume ends 7% smaller than in the measured structure from which it began. The calculation leaves out thermal and zero-point expansion."]}, "run_times": {"this_property": ["r²SCAN single point, 2 runs (60 atoms): 16 s (60 k-points) and 17 s (16 k-points) on 16 vCPUs.", "r²SCAN single point with band energies, 2 runs (60 atoms, 16 k-points): 20 s (bands at 17 k-points) and 43 s (bands at 59 k-points) on 16 vCPUs (Intel Xeon).", "r²SCAN+SOC single point with band energies (60 atoms, 16 k-points, with a search for the band edges over many further k-points): 52 s on 16 vCPUs (Intel Xeon).", "Together these used 39 vCPU-minutes."]}}